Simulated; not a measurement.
{"formula": "Cs2RbPdO2", "space_group": "Pnnm", "property": "a calculation that gave no result", "of": {"calculation": "a calculation of field gradients", "settings": {"element": "Rb", "spin_orbit": false}}, "method": {"name": "a calculation of field gradients, for the crystal as relaxed in r²SCAN+rVV10", "program": "dft"}, "notes": ["The remaining notes are on the crystal's structure and ground state.", "Without a U, the gap in r²SCAN+rVV10 of a compound with moments on an open d shell can be several times too narrow.", "r²SCAN+rVV10 can choose the wrong magnetic order, or give one to a crystal that really has none."], "structure": {"cell": {"a": 6.235, "b": 11.362, "c": 4.507}, "sites": [["Cs", "4g", 0.3899, 0.2368, 0], ["Rb", "2a", 0, 0, 0], ["Pd", "2c", 0, 0.5, 0], ["O", "4g", 0.2515, 0.6016, 0]], "relaxed_in": "r²SCAN+rVV10", "starting_structure": "a calculated one from the Alexandria database"}, "ground_state": {"method": "r²SCAN+rVV10", "program": "dft", "energy_above_hull_meV_per_atom": 77, "magnetic_order": "antiferromagnetic"}, "notes_on_the_results": {"notes": ["The electrons settled in another state when they were calculated again."]}, "run_times": {"this_calculation": ["r²SCAN+rVV10 single point with electric field gradients (24 atoms, 144 k-points, spin-polarised): 95 s on 16 vCPUs (Intel Xeon)."]}}